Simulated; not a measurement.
{"material": "TaNi₂ on Ge(110)", "family": "metallic compounds on silicon and germanium", "design": {"semiconductor": "Ge", "face": "(110)", "contact": "TaNi2"}, "name": "TaNi₂ on Ge(110)", "semiconductor": "Ge", "semiconductor_face": "(110)", "contact": "TaNi2", "contact_structure": "relaxed from COD 1522278", "contact_space_group": "I4/mmm", "spin": "none, so any magnetic order is left out", "terminating_element": null, "segregated_element": null, "method": "Periodic cells of alternating semiconductor and contact, each with two interfaces and its own orientation of the contact, which takes the strain. The learned potential PET-MAD chose each cell's endings and arrangement. Our DFT code then relaxed all but the semiconductor's middle in r²SCAN (PAW, 480 eV). A barrier joins r²SCAN's Fermi level to the bulk's HSE06 band edges through the electrostatic potential in that middle, with spin–orbit coupling in the valence edge. It and the interface energy are means of the cell's two interfaces. The interface energy is against the bulk semiconductor and the strained contact, whose strain energy is the learned potential's, at the chemical potentials given, which are in the middle of any range that is left free, and against the pure element for any added atoms. That with no reservoir has each cell at the potentials that favour it least, of those that the two crystals allow. A relaxation has settled once its forces are under 0.12 eV/Å and the next step promises under 0.03 eV, or once they are under 0.35 eV/Å and two steps have gained under 0.03 eV.", "check_against_measurements": {"summary": "This method failed its comparison with measurements on such contacts. Against published barriers of 12 compound contacts on Si and Ge, half of them sputtered nitrides and most with one reading, it was 0.30 eV off (root mean square). The difference between two contacts was 0.36 eV off, which is worse than the 0.26 eV of predicting none, and had the right sign in only 7 of 18 pairs that differ by 0.2 eV or more. Three of the nitrides, including the worst miss, had an amorphous layer at the interface, which the calculation lacks, but it fails without them too. SiGe and interface energies are unchecked. So these values are this method's, and aren't known to be a real contact's.", "properties": {}}, "known_limit": "In the comparison with measurements, six of the seven contacts on Ge whose electron barriers were calculated under 0.35 eV measure 0.49 to 0.60 eV. So a low calculated electron barrier on Ge, or a high one for holes, is probably not a real contact's.", "notes": ["every interface is clean and at 0 K; the search lets the outer 3 to 4 Å of each crystal mix, which for a reactive metal can take up most or all of the contact, as that may be only 11 Å thick", "the search is short and can miss the lowest arrangement, and the barriers have no image lowering or band bending", "the k-mesh is shifted to leave out the zone's centre, so states at a band's very edge aren't sampled; a negative barrier means that the Fermi level lies in the band, and its size is rough", "VASP supplied the band edges' small steps from the k-mesh to the true extrema, and the spin–orbit shift"], "caution": "Some of these results are doubtful; see the notes after them.", "electron_barrier_eV": 0.55, "hole_barrier_eV": 0.11, "hse06_band_gap_eV": 0.65, "interface_energy_J_per_m2": 0.94, "interface_energy_with_no_reservoir_J_per_m2": 1.31, "values_are": "means over the cells", "cells_without_a_result": 0, "barrier_standard_error_eV": 0.07, "barrier_standard_error_is": "from the 0.14 eV by which such a contact's cells usually scatter", "chemical_potentials_against_the_elements_eV": {"Ge": 0.0, "Ta": -0.48, "Ni": -0.24}, "cells": [{"contact_face": "(001)", "contact_strains_percent": [4.2, -1.8], "area_angstrom2": 91.1, "formula": "Ge106Ni72Ta27", "electron_barrier_eV": 0.48, "hole_barrier_eV": 0.18, "interface_energy_J_per_m2": 0.99, "k_mesh": [4, 4, 1], "largest_force_eV_per_angstrom": 0.061, "relaxation_settled": true, "thickest_mixed_layer_angstrom": 0.0, "contact_atoms": 99, "contact_atoms_over_3.6_angstrom_from_the_semiconductors": 63, "structure_from_the_learned_potential": {"lattice_angstrom": [[8.027, 5.676, 0.0], [-8.027, 5.676, 0.0], [0.674, -4.717, 39.869]], "species": ["Ta", "Ta", "Ta", "Ta", "Ta", "Ta", "Ta", "Ta", "Ta", "Ni", "Ni", "Ni", "Ni", "Ni", "Ni", "Ni", "Ni", "Ni", "Ni", "Ni", "Ni", "Ni", "Ni", "Ni", "Ni", "Ni", "Ni", "Ge", "Ge", "Ge", "Ge", "Ge", "Ge", "Ge", "Ge", "Ge", "Ge", "Ge", "Ge", "Ge", "Ge", "Ge", "Ge", "Ge", "Ge", "Ge", "Ge", "Ge", "Ge", "Ge", "Ge", "Ge", "Ge", "Ge", "Ge", "Ge", "Ge", "Ge", "Ge", "Ge", "Ge", "Ge", "Ge", "Ge", "Ge", "Ge", "Ge", "Ge", "Ge", "Ge", "Ge", "Ge", "Ge", "Ge", "Ge", "Ge", "Ge", "Ge", "Ge", "Ge", "Ge", "Ge", "Ge", "Ge", "Ge", "Ge", "Ge", "Ge", "Ge", "Ge", "Ge", "Ge", "Ge", "Ge", "Ge", "Ge", "Ge", "Ge", "Ge", "Ge", "Ge", "Ge", "Ge", "Ge", "Ge", "Ge", "Ge", "Ge", "Ge", "Ge", "Ge", "Ge", "Ge", "Ge", "Ge", "Ge", "Ge", "Ge", "Ge", "Ge", "Ge", "Ge", "Ge", "Ge", "Ge", "Ge", "Ge", "Ge", "Ge", "Ge", "Ge", "Ge", "Ge", "Ni", "Ni", "Ni", "Ni", "Ni", "Ni", "Ni", "Ni", "Ni", "Ni", "Ni", "Ni", "Ni", "Ni", "Ni", "Ni", "Ni", "Ni", "Ta", "Ta", "Ta", "Ta", "Ta", "Ta", "Ta", "Ta", "Ta", "Ni", "Ni", "Ni", "Ni", "Ni", "Ni", "Ni", "Ni", "Ni", "Ni", "Ni", "Ni", "Ni", "Ni", "Ni", "Ni", "Ni", "Ni", "Ta", "Ta", "Ta", "Ta", "Ta", "Ta", "Ta", "Ta", "Ta", "Ni", "Ni", "Ni", "Ni", "Ni", "Ni", "Ni", "Ni", "Ni", "Ni", "Ni", "Ni", "Ni", "Ni", "Ni", "Ni", "Ni", "Ni"], "cartesian_positions_angstrom": [[-1.937, 5.099, -16.078], [-0.061, 7.671, -16.076], [1.649, 10.211, -16.07], [5.253, 3.82, -16.063], [4.384, 8.226, -16.066], [0.78, 3.268, -16.065], [2.522, 5.767, -16.064], [-4.522, 6.997, -16.06], [7.025, 6.387, -16.053], [4.739, 5.97, -14.8], [1.274, 1.113, -14.799], [-2.19, 7.286, -14.79], [0.19, 5.479, -14.793], [-4.17, 4.698, -14.782], [2.179, 8.07, -14.782], [-0.538, 9.877, -14.776], [-1.442, 2.904, -14.775], [3.023, 3.551, -14.775], [-4.405, 6.966, -13.502], [2.399, 5.801, -13.502], [7.012, 6.385, -13.453], [0.734, 3.322, -13.422], [5.311, 3.777, -13.419], [0.008, 7.749, -13.398], [-2.006, 5.021, -13.394], [4.404, 8.157, -13.388], [-6.392, 4.609, -13.384], [1.36, 1.215, -12.488], [4.662, 5.878, -12.487], [-2.191, 7.338, -12.435], [0.191, 5.432, -12.437], [3.019, 3.546, -12.419], [2.164, 8.093, -12.383], [-4.159, 4.674, -12.382], [-1.468, 2.846, -12.327], [-0.521, 9.931, -12.329], [-6.143, 6.827, -10.044], [4.135, 5.947, -10.043], [-1.832, 1.638, -10.023], [-0.173, 11.136, -10.023], [2.053, 7.254, -10.019], [-4.061, 5.522, -10.021], [-2.081, 6.984, -9.99], [0.073, 5.792, -9.992], [2.015, 2.794, -8.128], [4.006, 4.302, -8.128], [-2.076, 8.49, -8.041], [0.072, 4.283, -8.043], [1.999, 8.556, -7.972], [-1.934, 2.908, -7.964], [-4.0, 4.219, -7.975], [-0.068, 9.864, -7.966], [2.007, 7.095, -6.02], [-2.007, 7.095, -6.02], [6.02, 7.095, -6.02], [-6.02, 7.095, -6.02], [-4.013, 5.676, -6.02], [0.0, 0.0, -6.02], [0.0, 5.676, -6.02], [4.013, 5.676, -6.02], [-4.013, 4.257, -4.013], [0.0, 9.932, -4.013], [0.0, 4.257, -4.013], [4.013, 4.257, -4.013], [-2.007, 8.514, -4.013], [2.007, 2.838, -4.013], [2.007, 8.514, -4.013], [-2.007, 2.838, -4.013], [-2.007, 7.095, -2.007], [-6.02, 7.095, -2.007], [2.007, 7.095, -2.007], [6.02, 7.095, -2.007], [-8.027, 5.676, -2.007], [4.013, 5.676, -2.007], [-4.013, 5.676, -2.007], [0.0, 5.676, -2.007], [0.0, 9.932, 0.0], [4.013, 4.257, 0.0], [-4.013, 4.257, 0.0], [0.0, 4.257, 0.0], [2.007, 2.838, 0.0], [-2.007, 2.838, 0.0], [-2.007, 8.514, 0.0], [2.007, 8.514, 0.0], [-6.02, 7.095, 2.007], [6.02, 7.095, 2.007], [-2.007, 7.095, 2.007], [2.007, 7.095, 2.007], [4.013, 5.676, 2.007], [0.0, 5.676, 2.007], [-8.027, 5.676, 2.007], [-4.013, 5.676, 2.007], [4.013, 4.257, 4.013], [0.0, 4.257, 4.013], [0.0, 9.932, 4.013], [-4.013, 4.257, 4.013], [-2.007, 2.838, 4.013], [2.007, 8.514, 4.013], [2.007, 2.838, 4.013], [-2.007, 8.514, 4.013], [6.02, 7.095, 6.02], [2.007, 7.095, 6.02], [-6.02, 7.095, 6.02], [-2.007, 7.095, 6.02], [0.0, 5.676, 6.02], [-4.013, 5.676, 6.02], [4.013, 5.676, 6.02], [0.0, 0.0, 6.02], [-4.047, 4.201, 7.967], [-1.976, 2.891, 7.968], [0.041, 4.244, 8.002], [1.962, 8.526, 8.0], [-0.028, 9.944, 8.061], [2.028, 2.82, 8.068], [4.029, 4.278, 8.086], [-2.03, 8.49, 8.084], [0.021, 5.659, 9.99], [1.991, 7.118, 9.991], [4.104, 5.88, 9.996], [-2.096, 6.891, 9.992], [-4.108, 5.476, 10.022], [-1.903, 1.61, 10.022], [-0.093, 11.272, 10.178], [-5.927, 7.154, 10.186], [-0.743, 9.664, 12.32], [2.788, 3.135, 12.323], [-4.327, 4.418, 12.332], [-1.671, 2.685, 12.331], [0.01, 5.06, 12.395], [2.011, 7.739, 12.393], [4.416, 5.644, 12.441], [-2.397, 7.136, 12.439], [1.01, 0.731, 12.534], [-2.211, 4.854, 13.374], [4.235, 7.923, 13.377], [-2.981, 9.233, 13.381], [1.481, 9.882, 13.389], [0.552, 2.925, 13.395], [2.187, 5.384, 13.432], [-0.174, 7.417, 13.429], [6.683, 6.163, 13.468], [-4.674, 6.62, 13.476], [2.806, 3.194, 14.731], [-0.756, 9.614, 14.732], [2.017, 7.681, 14.766], [-1.643, 2.702, 14.766], [-4.353, 4.406, 14.768], [0.003, 5.12, 14.765], [-2.446, 7.066, 14.772], [4.464, 5.709, 14.773], [-7.02, 6.395, 14.819], [-4.759, 6.687, 16.042], [-0.28, 7.359, 16.037], [6.777, 6.101, 16.039], [2.3, 5.435, 16.039], [-2.992, 9.226, 16.034], [0.583, 2.931, 16.046], [1.452, 9.864, 16.05], [4.178, 7.941, 16.061], [-2.151, 4.837, 16.059], [-1.612, 2.648, 17.328], [0.063, 5.138, 17.318], [1.956, 7.665, 17.325], [-7.027, 6.402, 17.337], [2.828, 3.234, 17.309], [4.53, 5.72, 17.32], [-4.373, 4.46, 17.329], [-2.518, 7.046, 17.323], [-0.778, 9.566, 17.307], [6.769, 6.085, 18.618], [0.608, 2.962, 18.63], [2.303, 5.433, 18.622], [1.442, 9.862, 18.633], [-4.769, 6.695, 18.624], [-2.984, 9.225, 18.632], [4.185, 7.96, 18.639], [-2.153, 4.816, 18.636], [-0.29, 7.368, 18.624], [-0.766, 9.552, 19.917], [-7.029, 6.408, 19.917], [2.816, 3.241, 19.92], [1.92, 7.663, 19.928], [-4.346, 4.496, 19.933], [-2.549, 7.014, 19.928], [4.559, 5.751, 19.924], [-1.638, 2.605, 19.925], [0.099, 5.148, 19.919], [6.765, 6.057, 21.209], [0.615, 2.966, 21.215], [2.307, 5.461, 21.214], [1.462, 9.899, 21.216], [-4.816, 6.715, 21.225], [-2.958, 9.208, 21.22], [4.174, 7.96, 21.232], [-2.12, 4.782, 21.217], [-0.321, 7.356, 21.226], [-0.742, 9.556, 22.528], [-7.072, 6.418, 22.52], [2.848, 3.292, 22.527], [1.923, 7.712, 22.528], [-4.338, 4.504, 22.535], [-2.569, 6.968, 22.528], [4.533, 5.711, 22.526], [-1.603, 2.597, 22.526], [0.09, 5.15, 22.526]]}, "structure_relaxed_in_r2scan": {"lattice_angstrom": [[8.027, 5.676, 0.0], [-8.027, 5.676, 0.0], [0.673, -4.716, 39.834]], "species": ["Ta", "Ta", "Ta", "Ta", "Ta", "Ta", "Ta", "Ta", "Ta", "Ni", "Ni", "Ni", "Ni", "Ni", "Ni", "Ni", "Ni", "Ni", "Ni", "Ni", "Ni", "Ni", "Ni", "Ni", "Ni", "Ni", "Ni", "Ge", "Ge", "Ge", "Ge", "Ge", "Ge", "Ge", "Ge", "Ge", "Ge", "Ge", "Ge", "Ge", "Ge", "Ge", "Ge", "Ge", "Ge", "Ge", "Ge", "Ge", "Ge", "Ge", "Ge", "Ge", "Ge", "Ge", "Ge", "Ge", "Ge", "Ge", "Ge", "Ge", "Ge", "Ge", "Ge", "Ge", "Ge", "Ge", "Ge", "Ge", "Ge", "Ge", "Ge", "Ge", "Ge", "Ge", "Ge", "Ge", "Ge", "Ge", "Ge", "Ge", "Ge", "Ge", "Ge", "Ge", "Ge", "Ge", "Ge", "Ge", "Ge", "Ge", "Ge", "Ge", "Ge", "Ge", "Ge", "Ge", "Ge", "Ge", "Ge", "Ge", "Ge", "Ge", "Ge", "Ge", "Ge", "Ge", "Ge", "Ge", "Ge", "Ge", "Ge", "Ge", "Ge", "Ge", "Ge", "Ge", "Ge", "Ge", "Ge", "Ge", "Ge", "Ge", "Ge", "Ge", "Ge", "Ge", "Ge", "Ge", "Ge", "Ge", "Ge", "Ge", "Ge", "Ni", "Ni", "Ni", "Ni", "Ni", "Ni", "Ni", "Ni", "Ni", "Ni", "Ni", "Ni", "Ni", "Ni", "Ni", "Ni", "Ni", "Ni", "Ta", "Ta", "Ta", "Ta", "Ta", "Ta", "Ta", "Ta", "Ta", "Ni", "Ni", "Ni", "Ni", "Ni", "Ni", "Ni", "Ni", "Ni", "Ni", "Ni", "Ni", "Ni", "Ni", "Ni", "Ni", "Ni", "Ni", "Ta", "Ta", "Ta", "Ta", "Ta", "Ta", "Ta", "Ta", "Ta", "Ni", "Ni", "Ni", "Ni", "Ni", "Ni", "Ni", "Ni", "Ni", "Ni", "Ni", "Ni", "Ni", "Ni", "Ni", "Ni", "Ni", "Ni"], "cartesian_positions_angstrom": [[-1.901, 5.088, -16.066], [-0.085, 7.685, -16.067], [1.682, 10.198, -16.058], [5.264, 3.826, -16.048], [4.358, 8.246, -16.056], [0.772, 3.272, -16.052], [2.555, 5.759, -16.029], [-4.54, 7.005, -16.028], [7.034, 6.387, -16.032], [4.763, 6.0, -14.775], [1.274, 1.102, -14.776], [-2.204, 7.26, -14.77], [0.217, 5.517, -14.772], [-4.135, 4.73, -14.76], [2.15, 8.035, -14.76], [-0.51, 9.895, -14.764], [-1.474, 2.879, -14.762], [3.019, 3.54, -14.767], [-4.4, 6.975, -13.458], [2.41, 5.783, -13.461], [7.024, 6.384, -13.402], [0.712, 3.33, -13.441], [5.335, 3.775, -13.441], [0.011, 7.775, -13.385], [-2.0, 5.0, -13.386], [4.396, 8.141, -13.389], [-6.377, 4.632, -13.393], [1.357, 1.244, -12.471], [4.672, 5.85, -12.469], [-2.152, 7.341, -12.424], [0.161, 5.435, -12.424], [3.024, 3.543, -12.412], [2.164, 8.151, -12.357], [-4.15, 4.619, -12.355], [-1.482, 2.864, -12.304], [-0.496, 9.912, -12.305], [-6.136, 6.804, -10.028], [4.14, 5.97, -10.027], [-1.819, 1.65, -10.018], [-0.176, 11.123, -10.016], [2.055, 7.263, -10.014], [-4.051, 5.51, -10.014], [-2.076, 6.98, -9.978], [0.079, 5.794, -9.979], [2.008, 2.798, -8.138], [4.016, 4.299, -8.139], [-2.069, 8.486, -8.036], [0.067, 4.287, -8.037], [2.001, 8.556, -7.969], [-1.932, 2.91, -7.957], [-4.001, 4.215, -7.969], [-0.068, 9.861, -7.956], [2.007, 7.095, -6.02], [-2.007, 7.095, -6.02], [6.02, 7.095, -6.02], [-6.02, 7.095, -6.02], [-4.013, 5.676, -6.02], [0.0, 0.0, -6.02], [0.0, 5.676, -6.02], [4.013, 5.676, -6.02], [-4.013, 4.257, -4.013], [0.0, 9.932, -4.013], [0.0, 4.257, -4.013], [4.013, 4.257, -4.013], [-2.007, 8.514, -4.013], [2.007, 2.838, -4.013], [2.007, 8.514, -4.013], [-2.007, 2.838, -4.013], [-2.007, 7.095, -2.007], [-6.02, 7.095, -2.007], [2.007, 7.095, -2.007], [6.02, 7.095, -2.007], [-8.027, 5.676, -2.007], [4.013, 5.676, -2.007], [-4.013, 5.676, -2.007], [0.0, 5.676, -2.007], [0.0, 9.932, 0.0], [4.013, 4.257, 0.0], [-4.013, 4.257, 0.0], [0.0, 4.257, 0.0], [2.007, 2.838, 0.0], [-2.007, 2.838, 0.0], [-2.007, 8.514, 0.0], [2.007, 8.514, 0.0], [-6.02, 7.095, 2.007], [6.02, 7.095, 2.007], [-2.007, 7.095, 2.007], [2.007, 7.095, 2.007], [4.013, 5.676, 2.007], [0.0, 5.676, 2.007], [-8.027, 5.676, 2.007], [-4.013, 5.676, 2.007], [4.013, 4.257, 4.013], [0.0, 4.257, 4.013], [0.0, 9.932, 4.013], [-4.013, 4.257, 4.013], [-2.007, 2.838, 4.013], [2.007, 8.514, 4.013], [2.007, 2.838, 4.013], [-2.007, 8.514, 4.013], [6.02, 7.095, 6.02], [2.007, 7.095, 6.02], [-6.02, 7.095, 6.02], [-2.007, 7.095, 6.02], [0.0, 5.676, 6.02], [-4.013, 5.676, 6.02], [4.013, 5.676, 6.02], [0.0, 0.0, 6.02], [-4.046, 4.202, 7.969], [-1.973, 2.89, 7.971], [0.043, 4.242, 8.001], [1.963, 8.53, 7.996], [-0.036, 9.941, 8.046], [2.033, 2.817, 8.062], [4.033, 4.281, 8.088], [-2.035, 8.486, 8.082], [0.022, 5.663, 9.985], [1.992, 7.121, 9.987], [4.113, 5.89, 9.988], [-2.104, 6.886, 9.986], [-4.128, 5.482, 10.02], [-1.879, 1.604, 10.021], [-0.071, 11.256, 10.169], [-5.952, 7.156, 10.191], [-0.723, 9.673, 12.292], [2.784, 3.139, 12.299], [-4.314, 4.356, 12.307], [-1.678, 2.747, 12.305], [-0.012, 5.052, 12.386], [2.032, 7.762, 12.384], [4.413, 5.625, 12.435], [-2.393, 7.154, 12.434], [1.012, 0.742, 12.562], [-2.217, 4.867, 13.377], [4.248, 7.909, 13.378], [-2.97, 9.238, 13.412], [1.516, 9.895, 13.438], [0.522, 2.936, 13.442], [2.198, 5.317, 13.41], [-0.177, 7.494, 13.398], [6.709, 6.203, 13.424], [-4.683, 6.577, 13.432], [2.805, 3.165, 14.727], [-0.753, 9.635, 14.73], [1.99, 7.603, 14.748], [-1.691, 2.686, 14.766], [-4.301, 4.418, 14.769], [0.033, 5.215, 14.748], [-2.453, 7.052, 14.757], [4.485, 5.732, 14.758], [-7.007, 6.411, 14.837], [-4.762, 6.684, 16.028], [-0.307, 7.388, 16.031], [6.799, 6.11, 16.026], [2.339, 5.415, 16.031], [-2.994, 9.232, 16.032], [0.56, 2.954, 16.046], [1.475, 9.856, 16.048], [4.148, 7.957, 16.064], [-2.115, 4.83, 16.063], [-1.655, 2.618, 17.332], [0.123, 5.184, 17.319], [1.907, 7.628, 17.321], [-7.009, 6.409, 17.339], [2.807, 3.206, 17.313], [4.583, 5.753, 17.319], [-4.336, 4.495, 17.337], [-2.545, 7.028, 17.319], [-0.773, 9.591, 17.312], [6.803, 6.092, 18.613], [0.572, 2.962, 18.612], [2.362, 5.436, 18.612], [1.462, 9.855, 18.615], [-4.768, 6.699, 18.62], [-2.994, 9.224, 18.612], [4.139, 7.962, 18.627], [-2.106, 4.82, 18.624], [-0.329, 7.374, 18.613], [-0.768, 9.558, 19.907], [-7.009, 6.409, 19.908], [2.803, 3.241, 19.909], [1.909, 7.662, 19.917], [-4.337, 4.5, 19.926], [-2.547, 7.021, 19.918], [4.584, 5.757, 19.914], [-1.657, 2.611, 19.917], [0.122, 5.152, 19.909], [6.824, 6.072, 21.206], [0.563, 2.952, 21.204], [2.349, 5.462, 21.212], [1.449, 9.892, 21.214], [-4.775, 6.716, 21.221], [-2.994, 9.216, 21.213], [4.138, 7.961, 21.223], [-2.1, 4.797, 21.218], [-0.317, 7.355, 21.214], [-0.768, 9.533, 22.501], [-7.009, 6.439, 22.503], [2.801, 3.248, 22.502], [1.908, 7.695, 22.512], [-4.337, 4.502, 22.511], [-2.544, 6.994, 22.513], [4.586, 5.756, 22.502], [-1.657, 2.581, 22.508], [0.118, 5.165, 22.5]]}}, {"contact_face": "(001)", "contact_strains_percent": [0.9, -4.9], "area_angstrom2": 113.9, "formula": "Ge132Ni97Ta36", "electron_barrier_eV": 0.58, "hole_barrier_eV": 0.07, "interface_energy_J_per_m2": 1.09, "rough_electron_barriers_at_the_semiconductors_upper_and_lower_faces_from_the_field_in_its_middle_eV": [0.65, 0.5], "k_mesh": [4, 2, 1], "largest_force_eV_per_angstrom": 0.088, "relaxation_settled": true, "thickest_mixed_layer_angstrom": 1.9, "contact_atoms": 133, "contact_atoms_over_3.6_angstrom_from_the_semiconductors": 81, "structure_from_the_learned_potential": {"lattice_angstrom": [[-8.027, 5.676, 0.0], [-4.013, -11.351, 0.0], [0.176, -5.583, 39.859]], "species": ["Ta", "Ta", "Ta", "Ta", "Ta", "Ta", "Ta", "Ta", "Ta", "Ta", "Ta", "Ta", "Ni", "Ni", "Ni", "Ni", "Ni", "Ni", "Ni", "Ni", "Ni", "Ni", "Ni", "Ni", "Ge", "Ni", "Ni", "Ge", "Ni", "Ni", "Ni", "Ni", "Ni", "Ni", "Ni", "Ni", "Ge", "Ge", "Ge", "Ge", "Ge", "Ge", "Ge", "Ge", "Ge", "Ni", "Ni", "Ge", "Ge", "Ge", "Ge", "Ge", "Ge", "Ge", "Ge", "Ge", "Ge", "Ge", "Ge", "Ge", "Ge", "Ge", "Ge", "Ge", "Ge", "Ge", "Ge", "Ge", "Ge", "Ge", "Ge", "Ge", "Ge", "Ge", "Ge", "Ge", "Ge", "Ge", "Ge", "Ge", "Ge", "Ge", "Ge", "Ge", "Ge", "Ge", "Ge", "Ge", "Ge", "Ge", "Ge", "Ge", "Ge", "Ge", "Ge", "Ge", "Ge", "Ge", "Ge", "Ge", "Ge", "Ge", "Ge", "Ge", "Ge", "Ge", "Ge", "Ge", "Ge", "Ge", "Ge", "Ge", "Ge", "Ge", "Ge", "Ge", "Ge", "Ge", "Ge", "Ge", "Ge", "Ge", "Ge", "Ge", "Ge", "Ge", "Ge", "Ge", "Ge", "Ge", "Ge", "Ge", "Ge", "Ge", "Ge", "Ge", "Ge", "Ge", "Ge", "Ge", "Ge", "Ge", "Ge", "Ge", "Ge", "Ge", "Ge", "Ge", "Ge", "Ge", "Ge", "Ge", "Ge", "Ge", "Ge", "Ge", "Ni", "Ge", "Ge", "Ge", "Ge", "Ge", "Ge", "Ge", "Ge", "Ge", "Ge", "Ge", "Ge", "Ni", "Ni", "Ni", "Ni", "Ni", "Ni", "Ni", "Ni", "Ni", "Ni", "Ni", "Ni", "Ni", "Ni", "Ni", "Ni", "Ni", "Ni", "Ni", "Ni", "Ni", "Ni", "Ni", "Ni", "Ta", "Ta", "Ta", "Ta", "Ta", "Ta", "Ta", "Ta", "Ta", "Ta", "Ta", "Ta", "Ni", "Ni", "Ni", "Ni", "Ni", "Ni", "Ni", "Ni", "Ni", "Ni", "Ni", "Ni", "Ni", "Ni", "Ni", "Ni", "Ni", "Ni", "Ni", "Ni", "Ni", "Ni", "Ni", "Ni", "Ta", "Ta", "Ta", "Ta", "Ta", "Ta", "Ta", "Ta", "Ta", "Ta", "Ta", "Ta", "Ni", "Ni", "Ni", "Ni", "Ni", "Ni", "Ni", "Ni", "Ni", "Ni", "Ni", "Ni", "Ni", "Ni", "Ni", "Ni", "Ni", "Ni", "Ni", "Ni", "Ni", "Ni", "Ni", "Ni"], "cartesian_positions_angstrom": [[-10.634, -3.775, -16.004], [-2.625, 0.046, -16.017], [-9.787, -0.955, -15.911], [-6.635, -1.875, -15.9], [-3.758, -2.838, -15.898], [-8.636, 1.931, -15.901], [-7.77, 4.697, -15.896], [-8.61, -7.554, -15.913], [-7.745, -4.781, -15.882], [-5.766, 0.937, -15.896], [-4.606, -5.676, -15.852], [-5.732, -8.572, -15.791], [-7.885, -0.111, -14.608], [-2.536, -4.582, -14.599], [-5.855, -3.874, -14.568], [-6.518, 2.93, -14.589], [-4.478, -0.793, -14.564], [-6.526, -6.586, -14.521], [-9.883, -5.861, -14.578], [-8.608, -2.71, -14.513], [-1.838, -1.878, -14.531], [-3.903, 1.843, -14.487], [-3.783, -7.709, -14.457], [-4.394, -10.322, -14.435], [-10.364, -3.991, -13.32], [-8.552, -7.452, -13.305], [-5.955, 0.863, -13.302], [-2.374, 0.469, -13.294], [-7.947, -4.832, -13.26], [-8.45, 2.033, -13.269], [-4.489, -5.564, -13.24], [-6.47, -1.778, -13.219], [-3.896, -2.856, -13.197], [-9.922, -0.931, -13.178], [-7.86, 4.604, -13.12], [-5.779, -8.626, -12.839], [-2.49, -4.498, -12.242], [-7.86, -0.083, -12.227], [-4.566, -0.818, -12.19], [-6.715, -6.63, -12.15], [-5.835, -3.803, -12.185], [-6.369, 2.984, -12.141], [-8.446, -2.618, -12.078], [-1.816, -1.926, -12.096], [-3.79, -7.429, -11.899], [-9.951, -5.918, -11.751], [-3.852, -9.781, -11.599], [-8.15, 5.184, -10.551], [-5.951, -9.692, -10.455], [-9.862, -3.907, -10.358], [-8.088, -5.836, -10.136], [-4.006, 0.269, -10.058], [-6.04, 1.681, -9.973], [-6.023, -4.446, -9.831], [-7.968, 0.174, -9.8], [-2.133, -4.448, -9.79], [-4.065, -5.95, -9.82], [-8.049, 4.33, -8.147], [-6.029, -8.628, -8.128], [-4.013, -1.308, -8.102], [-9.996, -2.906, -8.06], [-5.968, -2.809, -8.017], [-7.995, -7.116, -8.023], [-2.044, -2.763, -8.017], [-8.0, -1.465, -7.996], [-6.035, 2.954, -7.932], [-4.025, -7.281, -7.853], [-6.02, -4.257, -6.02], [-6.02, 1.419, -6.02], [-2.007, -4.257, -6.02], [-2.007, 1.419, -6.02], [-10.033, -4.257, -6.02], [-4.013, 0.0, -6.02], [-8.027, -5.676, -6.02], [0.0, 0.0, -6.02], [-4.013, -5.676, -6.02], [-8.027, 0.0, -6.02], [-4.013, -1.419, -4.013], [-8.027, -7.095, -4.013], [-8.027, 4.257, -4.013], [-4.013, -7.095, -4.013], [-8.027, -1.419, -4.013], [-6.02, -8.514, -4.013], [-6.02, -2.838, -4.013], [-10.033, -2.838, -4.013], [-2.007, -2.838, -4.013], [-6.02, 2.838, -4.013], [-2.007, 1.419, -2.007], [-6.02, -4.257, -2.007], [-10.033, -4.257, -2.007], [-2.007, -4.257, -2.007], [-6.02, 1.419, -2.007], [-4.013, -5.676, -2.007], [-4.013, 0.0, -2.007], [-8.027, 0.0, -2.007], [0.0, 0.0, -2.007], [-8.027, -5.676, -2.007], [-4.013, -7.095, 0.0], [-4.013, -1.419, 0.0], [-8.027, -1.419, 0.0], [-8.027, 4.257, 0.0], [-8.027, -7.095, 0.0], [-2.007, -2.838, 0.0], [-6.02, -8.514, 0.0], [-6.02, 2.838, 0.0], [-10.033, -2.838, 0.0], [-6.02, -2.838, 0.0], [-2.007, -4.257, 2.007], [-2.007, 1.419, 2.007], [-6.02, 1.419, 2.007], [-10.033, -4.257, 2.007], [-6.02, -4.257, 2.007], [0.0, 0.0, 2.007], [-4.013, -5.676, 2.007], [-8.027, -5.676, 2.007], [-8.027, 0.0, 2.007], [-4.013, 0.0, 2.007], [-8.027, 4.257, 4.013], [-4.013, -7.095, 4.013], [-8.027, -7.095, 4.013], [-8.027, -1.419, 4.013], [-4.013, -1.419, 4.013], [-10.033, -2.838, 4.013], [-2.007, -2.838, 4.013], [-6.02, -2.838, 4.013], [-6.02, 2.838, 4.013], [-6.02, -8.514, 4.013], [-10.033, -4.257, 6.02], [-2.007, -4.257, 6.02], [-6.02, -4.257, 6.02], [-6.02, 1.419, 6.02], [-2.007, 1.419, 6.02], [-8.027, 0.0, 6.02], [0.0, 0.0, 6.02], [-4.013, 0.0, 6.02], [-8.027, -5.676, 6.02], [-4.013, -5.676, 6.02], [-7.954, 4.013, 7.867], [-6.045, -2.637, 7.904], [-4.052, -7.118, 7.979], [-2.089, -2.808, 7.982], [-8.05, -7.206, 8.021], [-5.992, -8.541, 8.011], [-4.007, -1.312, 8.056], [-10.049, -2.805, 8.065], [-8.081, -1.281, 8.138], [-5.972, 2.556, 8.288], [-7.922, 5.302, 9.872], [-7.925, -5.573, 9.853], [-6.077, -4.007, 9.856], [-10.085, -4.475, 9.885], [-4.238, -5.684, 9.923], [-5.727, -10.044, 9.922], [-7.868, 0.537, 9.937], [-2.25, -4.22, 9.988], [-3.872, 0.148, 10.075], [-5.776, 1.525, 10.467], [-7.456, 4.073, 12.134], [-6.529, -2.939, 12.164], [-4.666, 2.864, 12.164], [-4.66, -6.61, 12.23], [-9.463, -1.755, 12.25], [-2.682, -0.911, 12.243], [-5.4, -9.242, 12.251], [-3.308, -3.556, 12.272], [-7.458, -5.599, 12.308], [-10.542, -4.567, 12.338], [-5.482, 0.125, 12.31], [-8.661, 0.836, 12.369], [-6.745, 2.018, 13.206], [-6.736, -7.596, 13.286], [-1.261, -2.651, 13.303], [-4.724, -1.885, 13.306], [-9.433, -6.473, 13.32], [-3.398, -8.311, 13.334], [-5.273, -4.597, 13.359], [-0.7, 0.081, 13.353], [-7.357, -0.992, 13.346], [-8.553, -3.694, 13.363], [-2.73, -5.658, 13.394], [-3.322, 1.13, 13.428], [-4.701, 2.838, 14.65], [-2.655, -0.969, 14.667], [-5.434, 0.21, 14.663], [-3.347, -3.557, 14.686], [-7.4, 4.005, 14.675], [-7.383, -5.541, 14.701], [-4.703, -6.643, 14.704], [-9.442, -1.728, 14.7], [-10.63, -4.67, 14.703], [-8.621, 0.91, 14.696], [-5.391, -9.25, 14.715], [-6.571, -2.899, 14.732], [-3.465, 1.044, 15.996], [-6.598, 1.979, 15.986], [-9.475, -6.517, 16.005], [-0.559, 0.086, 16.0], [-2.579, -5.6, 16.01], [-8.568, -3.708, 16.02], [-1.429, -2.733, 16.005], [-7.465, -0.874, 16.011], [-5.439, -4.642, 16.032], [-4.572, -1.804, 16.018], [-6.608, -7.514, 16.034], [-3.456, -8.402, 16.037], [-10.623, -4.714, 17.342], [-7.424, -5.52, 17.347], [-4.634, -6.624, 17.354], [-7.425, 3.956, 17.334], [-4.633, 2.844, 17.332], [-5.432, -9.312, 17.352], [-8.63, 0.949, 17.33], [-5.448, 0.173, 17.322], [-2.578, -0.922, 17.329], [-9.44, -1.734, 17.344], [-6.602, -2.828, 17.355], [-3.411, -3.608, 17.334], [-0.577, 0.06, 18.655], [-9.442, -6.505, 18.652], [-6.63, -7.529, 18.658], [-1.409, -2.717, 18.64], [-6.629, 1.954, 18.64], [-3.438, 1.058, 18.646], [-2.617, -5.623, 18.638], [-7.44, -0.829, 18.644], [-4.587, -1.808, 18.643], [-3.434, -8.401, 18.659], [-8.609, -3.73, 18.653], [-5.425, -4.611, 18.653], [-2.489, -0.86, 19.996], [-7.536, 3.872, 19.991], [-4.516, 2.916, 19.995], [-3.52, -3.688, 19.976], [-8.534, 1.028, 19.976], [-5.525, 0.092, 19.98], [-4.524, -6.54, 19.988], [-9.539, -1.808, 19.98], [-6.509, -2.744, 19.987], [-5.525, -9.381, 20.0], [-10.525, -4.643, 19.998], [-7.532, -5.592, 19.994], [-0.381, 0.143, 21.355], [-9.65, -6.596, 21.348], [-6.434, -7.449, 21.338], [-1.619, -2.821, 21.342], [-6.437, 2.031, 21.312], [-3.601, 0.964, 21.35], [-2.435, -5.548, 21.298], [-7.634, -0.909, 21.327], [-4.396, -1.735, 21.323], [-3.621, -8.469, 21.337], [-8.415, -3.641, 21.336], [-5.628, -4.685, 21.327], [-2.346, -0.814, 22.664], [-7.687, 3.794, 22.653], [-4.396, 2.988, 22.656], [-3.651, -3.749, 22.614], [-8.419, 1.104, 22.628], [-5.64, -0.002, 22.62], [-4.438, -6.457, 22.633], [-9.65, -1.882, 22.627], [-6.391, -2.661, 22.621], [-5.625, -9.458, 22.661], [-10.417, -4.546, 22.64], [-7.65, -5.659, 22.634]]}, "structure_relaxed_in_r2scan": {"lattice_angstrom": [[-8.027, 5.676, 0.0], [-4.013, -11.351, 0.0], [0.187, -5.585, 39.83]], "species": ["Ta", "Ta", "Ta", "Ta", "Ta", "Ta", "Ta", "Ta", "Ta", "Ta", "Ta", "Ta", "Ni", "Ni", "Ni", "Ni", "Ni", "Ni", "Ni", "Ni", "Ni", "Ni", "Ni", "Ni", "Ge", "Ni", "Ni", "Ge", "Ni", "Ni", "Ni", "Ni", "Ni", "Ni", "Ni", "Ni", "Ge", "Ge", "Ge", "Ge", "Ge", "Ge", "Ge", "Ge", "Ge", "Ni", "Ni", "Ge", "Ge", "Ge", "Ge", "Ge", "Ge", "Ge", "Ge", "Ge", "Ge", "Ge", "Ge", "Ge", "Ge", "Ge", "Ge", "Ge", "Ge", "Ge", "Ge", "Ge", "Ge", "Ge", "Ge", "Ge", "Ge", "Ge", "Ge", "Ge", "Ge", "Ge", "Ge", "Ge", "Ge", "Ge", "Ge", "Ge", "Ge", "Ge", "Ge", "Ge", "Ge", "Ge", "Ge", "Ge", "Ge", "Ge", "Ge", "Ge", "Ge", "Ge", "Ge", "Ge", "Ge", "Ge", "Ge", "Ge", "Ge", "Ge", "Ge", "Ge", "Ge", "Ge", "Ge", "Ge", "Ge", "Ge", "Ge", "Ge", "Ge", "Ge", "Ge", "Ge", "Ge", "Ge", "Ge", "Ge", "Ge", "Ge", "Ge", "Ge", "Ge", "Ge", "Ge", "Ge", "Ge", "Ge", "Ge", "Ge", "Ge", "Ge", "Ge", "Ge", "Ge", "Ge", "Ge", "Ge", "Ge", "Ge", "Ge", "Ge", "Ge", "Ge", "Ge", "Ge", "Ge", "Ge", "Ge", "Ge", "Ni", "Ge", "Ge", "Ge", "Ge", "Ge", "Ge", "Ge", "Ge", "Ge", "Ge", "Ge", "Ge", "Ni", "Ni", "Ni", "Ni", "Ni", "Ni", "Ni", "Ni", "Ni", "Ni", "Ni", "Ni", "Ni", "Ni", "Ni", "Ni", "Ni", "Ni", "Ni", "Ni", "Ni", "Ni", "Ni", "Ni", "Ta", "Ta", "Ta", "Ta", "Ta", "Ta", "Ta", "Ta", "Ta", "Ta", "Ta", "Ta", "Ni", "Ni", "Ni", "Ni", "Ni", "Ni", "Ni", "Ni", "Ni", "Ni", "Ni", "Ni", "Ni", "Ni", "Ni", "Ni", "Ni", "Ni", "Ni", "Ni", "Ni", "Ni", "Ni", "Ni", "Ta", "Ta", "Ta", "Ta", "Ta", "Ta", "Ta", "Ta", "Ta", "Ta", "Ta", "Ta", "Ni", "Ni", "Ni", "Ni", "Ni", "Ni", "Ni", "Ni", "Ni", "Ni", "Ni", "Ni", "Ni", "Ni", "Ni", "Ni", "Ni", "Ni", "Ni", "Ni", "Ni", "Ni", "Ni", "Ni"], "cartesian_positions_angstrom": [[-10.651, -3.785, -15.993], [-2.62, 0.023, -16.016], [-9.784, -0.976, -15.905], [-6.648, -1.888, -15.89], [-3.762, -2.855, -15.884], [-8.651, 1.914, -15.883], [-7.776, 4.692, -15.857], [-8.617, -7.574, -15.878], [-7.758, -4.785, -15.852], [-5.757, 0.928, -15.852], [-4.622, -5.699, -15.853], [-5.738, -8.576, -15.79], [-7.893, -0.12, -14.572], [-2.54, -4.622, -14.585], [-5.862, -3.886, -14.56], [-6.531, 2.926, -14.548], [-4.463, -0.812, -14.539], [-6.544, -6.608, -14.507], [-9.856, -5.845, -14.548], [-8.621, -2.723, -14.483], [-1.84, -1.905, -14.5], [-3.858, 1.828, -14.476], [-3.794, -7.727, -14.451], [-4.448, -10.323, -14.457], [-10.426, -3.967, -13.311], [-8.546, -7.474, -13.265], [-5.96, 0.849, -13.26], [-2.382, 0.37, -13.28], [-7.947, -4.841, -13.211], [-8.433, 2.025, -13.23], [-4.493, -5.564, -13.216], [-6.476, -1.779, -13.221], [-3.904, -2.91, -13.192], [-9.934, -0.977, -13.162], [-7.86, 4.599, -13.103], [-5.772, -8.678, -12.81], [-2.458, -4.527, -12.226], [-7.89, -0.125, -12.196], [-4.556, -0.867, -12.17], [-6.657, -6.644, -12.148], [-5.862, -3.82, -12.184], [-6.371, 2.987, -12.116], [-8.417, -2.632, -12.049], [-1.83, -1.942, -12.048], [-3.801, -7.406, -11.847], [-9.96, -5.915, -11.741], [-3.841, -9.759, -11.522], [-8.108, 5.182, -10.545], [-5.971, -9.654, -10.489], [-9.841, -3.885, -10.341], [-8.097, -5.853, -10.158], [-3.975, 0.23, -10.054], [-6.005, 1.657, -9.974], [-6.051, -4.432, -9.827], [-7.967, 0.191, -9.78], [-2.14, -4.451, -9.769], [-4.097, -5.936, -9.792], [-8.041, 4.33, -8.143], [-6.042, -8.644, -8.132], [-4.006, -1.321, -8.081], [-9.995, -2.885, -8.041], [-5.976, -2.806, -8.005], [-7.991, -7.112, -8.023], [-2.033, -2.765, -8.013], [-7.997, -1.454, -7.993], [-6.028, 2.944, -7.939], [-4.039, -7.282, -7.842], [-6.02, -4.257, -6.02], [-6.02, 1.419, -6.02], [-2.007, -4.257, -6.02], [-2.007, 1.419, -6.02], [-10.033, -4.257, -6.02], [-4.013, 0.0, -6.02], [-8.027, -5.676, -6.02], [0.0, 0.0, -6.02], [-4.013, -5.676, -6.02], [-8.027, 0.0, -6.02], [-4.013, -1.419, -4.013], [-8.027, -7.095, -4.013], [-8.027, 4.257, -4.013], [-4.013, -7.095, -4.013], [-8.027, -1.419, -4.013], [-6.02, -8.514, -4.013], [-6.02, -2.838, -4.013], [-10.033, -2.838, -4.013], [-2.007, -2.838, -4.013], [-6.02, 2.838, -4.013], [-2.007, 1.419, -2.007], [-6.02, -4.257, -2.007], [-10.033, -4.257, -2.007], [-2.007, -4.257, -2.007], [-6.02, 1.419, -2.007], [-4.013, -5.676, -2.007], [-4.013, 0.0, -2.007], [-8.027, 0.0, -2.007], [0.0, 0.0, -2.007], [-8.027, -5.676, -2.007], [-4.013, -7.095, 0.0], [-4.013, -1.419, 0.0], [-8.027, -1.419, 0.0], [-8.027, 4.257, 0.0], [-8.027, -7.095, 0.0], [-2.007, -2.838, 0.0], [-6.02, -8.514, 0.0], [-6.02, 2.838, 0.0], [-10.033, -2.838, 0.0], [-6.02, -2.838, 0.0], [-2.007, -4.257, 2.007], [-2.007, 1.419, 2.007], [-6.02, 1.419, 2.007], [-10.033, -4.257, 2.007], [-6.02, -4.257, 2.007], [0.0, 0.0, 2.007], [-4.013, -5.676, 2.007], [-8.027, -5.676, 2.007], [-8.027, 0.0, 2.007], [-4.013, 0.0, 2.007], [-8.027, 4.257, 4.013], [-4.013, -7.095, 4.013], [-8.027, -7.095, 4.013], [-8.027, -1.419, 4.013], [-4.013, -1.419, 4.013], [-10.033, -2.838, 4.013], [-2.007, -2.838, 4.013], [-6.02, -2.838, 4.013], [-6.02, 2.838, 4.013], [-6.02, -8.514, 4.013], [-10.033, -4.257, 6.02], [-2.007, -4.257, 6.02], [-6.02, -4.257, 6.02], [-6.02, 1.419, 6.02], [-2.007, 1.419, 6.02], [-8.027, 0.0, 6.02], [0.0, 0.0, 6.02], [-4.013, 0.0, 6.02], [-8.027, -5.676, 6.02], [-4.013, -5.676, 6.02], [-7.958, 3.993, 7.857], [-6.042, -2.632, 7.893], [-4.053, -7.127, 7.965], [-2.105, -2.806, 7.968], [-8.047, -7.201, 8.021], [-5.995, -8.546, 8.002], [-4.007, -1.3, 8.048], [-10.046, -2.799, 8.076], [-8.073, -1.268, 8.155], [-5.955, 2.559, 8.272], [-7.928, 5.296, 9.85], [-7.919, -5.566, 9.85], [-6.067, -4.003, 9.836], [-10.086, -4.489, 9.876], [-4.244, -5.694, 9.904], [-5.737, -10.061, 9.908], [-7.906, 0.594, 9.932], [-2.277, -4.221, 9.953], [-3.898, 0.167, 10.055], [-5.788, 1.531, 10.451], [-7.45, 4.071, 12.09], [-6.513, -2.994, 12.13], [-4.675, 2.847, 12.181], [-4.691, -6.642, 12.197], [-9.502, -1.774, 12.248], [-2.698, -0.955, 12.245], [-5.382, -9.251, 12.222], [-3.278, -3.566, 12.257], [-7.465, -5.634, 12.296], [-10.517, -4.579, 12.333], [-5.542, 0.097, 12.292], [-8.64, 0.794, 12.372], [-6.742, 2.048, 13.22], [-6.717, -7.626, 13.278], [-1.245, -2.676, 13.285], [-4.723, -1.904, 13.3], [-9.466, -6.512, 13.317], [-3.443, -8.344, 13.335], [-5.258, -4.62, 13.34], [-0.689, 0.074, 13.319], [-7.369, -1.082, 13.341], [-8.489, -3.69, 13.355], [-2.747, -5.684, 13.391], [-3.334, 1.108, 13.382], [-4.644, 2.858, 14.657], [-2.609, -0.96, 14.652], [-5.472, 0.182, 14.65], [-3.374, -3.593, 14.673], [-7.448, 3.971, 14.675], [-7.437, -5.608, 14.694], [-4.676, -6.64, 14.696], [-9.5, -1.797, 14.701], [-10.56, -4.636, 14.697], [-8.576, 0.91, 14.686], [-5.435, -9.311, 14.699], [-6.509, -2.898, 14.744], [-3.507, 1.01, 15.984], [-6.559, 1.975, 15.98], [-9.517, -6.544, 16.011], [-0.505, 0.087, 16.001], [-2.538, -5.604, 16.004], [-8.517, -3.717, 16.024], [-1.472, -2.758, 16.002], [-7.512, -0.905, 16.002], [-5.487, -4.677, 16.042], [-4.528, -1.812, 16.016], [-6.56, -7.522, 16.042], [-3.508, -8.43, 16.039], [-10.486, -4.638, 17.352], [-7.558, -5.626, 17.358], [-4.483, -6.547, 17.365], [-7.556, 3.855, 17.339], [-4.501, 2.902, 17.339], [-5.57, -9.42, 17.356], [-8.5, 1.015, 17.326], [-5.571, 0.072, 17.323], [-2.45, -0.856, 17.332], [-9.568, -1.837, 17.347], [-6.466, -2.75, 17.364], [-3.543, -3.71, 17.342], [-0.436, 0.107, 18.642], [-9.584, -6.588, 18.645], [-6.475, -7.479, 18.65], [-1.548, -2.8, 18.632], [-6.486, 1.998, 18.63], [-3.569, 0.972, 18.636], [-2.464, -5.573, 18.631], [-7.576, -0.909, 18.636], [-4.451, -1.766, 18.634], [-3.576, -8.484, 18.652], [-8.459, -3.679, 18.647], [-5.575, -4.69, 18.652], [-2.462, -0.863, 19.99], [-7.565, 3.842, 19.98], [-4.48, 2.911, 19.98], [-3.552, -3.718, 19.969], [-8.5, 1.028, 19.968], [-5.554, 0.057, 19.972], [-4.49, -6.537, 19.986], [-9.568, -1.842, 19.973], [-6.481, -2.744, 19.992], [-5.556, -9.415, 19.995], [-10.495, -4.646, 19.99], [-7.562, -5.622, 19.99], [-0.382, 0.127, 21.338], [-9.645, -6.614, 21.332], [-6.42, -7.458, 21.33], [-1.625, -2.832, 21.344], [-6.419, 2.012, 21.302], [-3.614, 0.949, 21.344], [-2.423, -5.561, 21.285], [-7.643, -0.925, 21.33], [-4.394, -1.757, 21.317], [-3.628, -8.488, 21.332], [-8.411, -3.658, 21.33], [-5.633, -4.703, 21.329], [-2.368, -0.821, 22.645], [-7.673, 3.779, 22.621], [-4.393, 2.968, 22.628], [-3.636, -3.765, 22.602], [-8.417, 1.088, 22.606], [-5.635, -0.025, 22.609], [-4.436, -6.471, 22.622], [-9.643, -1.898, 22.604], [-6.4, -2.68, 22.627], [-5.624, -9.478, 22.642], [-10.426, -4.575, 22.62], [-7.634, -5.667, 22.623]]}}, {"contact_face": "(101)", "contact_strains_percent": [3.1, -4.9], "area_angstrom2": 91.1, "formula": "Ge101Ni71Ta28", "electron_barrier_eV": 0.55, "hole_barrier_eV": 0.1, "interface_energy_J_per_m2": 0.63, "rough_electron_barriers_at_the_semiconductors_upper_and_lower_faces_from_the_field_in_its_middle_eV": [0.63, 0.46], "k_mesh": [4, 2, 1], "largest_force_eV_per_angstrom": 0.06, "relaxation_settled": true, "thickest_mixed_layer_angstrom": 0.9, "contact_atoms": 99, "contact_atoms_over_3.6_angstrom_from_the_semiconductors": 56, "structure_from_the_learned_potential": {"lattice_angstrom": [[-8.027, 0.0, 0.0], [-4.013, -11.351, 0.0], [1.323, 4.761, 38.217]], "species": ["Ni", "Ni", "Ni", "Ni", "Ni", "Ni", "Ni", "Ta", "Ta", "Ta", "Ta", "Ta", "Ta", "Ta", "Ni", "Ni", "Ni", "Ni", "Ni", "Ni", "Ni", "Ni", "Ni", "Ni", "Ni", "Ni", "Ni", "Ni", "Ge", "Ge", "Ge", "Ge", "Ge", "Ge", "Ge", "Ge", "Ge", "Ge", "Ge", "Ge", "Ge", "Ge", "Ge", "Ge", "Ge", "Ge", "Ge", "Ge", "Ge", "Ge", "Ge", "Ge", "Ge", "Ge", "Ge", "Ge", "Ge", "Ge", "Ge", "Ge", "Ge", "Ge", "Ge", "Ge", "Ge", "Ge", "Ge", "Ge", "Ge", "Ge", "Ge", "Ge", "Ge", "Ge", "Ge", "Ge", "Ge", "Ge", "Ge", "Ge", "Ge", "Ge", "Ge", "Ge", "Ge", "Ge", "Ge", "Ge", "Ge", "Ge", "Ge", "Ge", "Ge", "Ge", "Ge", "Ge", "Ge", "Ge", "Ge", "Ge", "Ge", "Ge", "Ge", "Ge", "Ge", "Ge", "Ge", "Ge", "Ge", "Ge", "Ge", "Ge", "Ge", "Ge", "Ge", "Ge", "Ge", "Ge", "Ge", "Ge", "Ge", "Ge", "Ni", "Ge", "Ge", "Ge", "Ge", "Ge", "Ge", "Ge", "Ni", "Ni", "Ni", "Ni", "Ni", "Ni", "Ni", "Ni", "Ni", "Ni", "Ni", "Ni", "Ni", "Ni", "Ta", "Ta", "Ta", "Ta", "Ta", "Ta", "Ta", "Ni", "Ni", "Ni", "Ni", "Ni", "Ni", "Ni", "Ni", "Ni", "Ni", "Ni", "Ni", "Ni", "Ni", "Ta", "Ta", "Ta", "Ta", "Ta", "Ta", "Ta", "Ni", "Ni", "Ni", "Ni", "Ni", "Ni", "Ni", "Ni", "Ni", "Ni", "Ni", "Ni", "Ni", "Ni", "Ta", "Ta", "Ta", "Ta", "Ta", "Ta", "Ta", "Ni", "Ni", "Ni", "Ni", "Ni", "Ni", "Ni"], "cartesian_positions_angstrom": [[-5.611, -1.186, -15.826], [-9.628, -6.083, -15.818], [-5.608, -11.001, -15.804], [-5.59, -7.682, -15.753], [-5.57, -4.488, -15.675], [-9.58, -9.372, -15.622], [-1.543, -2.842, -15.611], [-7.921, -7.656, -14.778], [-3.931, -6.108, -14.764], [-7.906, -4.529, -14.746], [-7.924, -11.036, -14.762], [-7.937, -1.166, -14.754], [-3.899, -9.359, -14.734], [-3.872, -2.818, -14.725], [-6.232, -9.364, -13.953], [-6.191, -2.706, -13.89], [-10.23, -7.626, -13.811], [-2.179, -4.599, -13.788], [-10.205, -11.07, -13.73], [-6.183, -6.152, -13.704], [-2.181, -1.173, -13.684], [-8.542, -9.301, -12.998], [-8.542, -2.869, -12.926], [-4.537, -4.379, -12.892], [-4.569, -7.956, -12.606], [-4.516, -10.826, -12.626], [-4.497, -1.352, -12.502], [-8.531, -6.089, -12.501], [-6.813, -4.327, -12.245], [-10.72, -9.28, -12.158], [-2.979, -6.179, -12.137], [-6.931, -7.763, -12.116], [-6.916, -10.877, -12.13], [-2.738, -2.944, -12.082], [-6.901, -1.278, -12.053], [-5.502, -9.382, -10.605], [-4.454, -0.451, -10.318], [-8.187, -5.776, -10.122], [-7.905, -0.002, -10.07], [-9.938, -9.912, -9.913], [-6.067, -4.465, -9.911], [-3.89, -5.603, -9.901], [-1.978, -4.05, -9.907], [-6.002, -8.591, -8.162], [-4.056, -1.393, -8.06], [-7.995, -7.107, -8.049], [-6.052, -2.842, -8.047], [-8.049, -1.39, -8.036], [-4.003, -7.144, -7.998], [-9.99, -8.484, -7.966], [-2.035, -2.73, -7.922], [-10.033, -9.932, -6.02], [-6.02, -9.932, -6.02], [-6.02, -4.257, -6.02], [-2.007, -4.257, -6.02], [-8.027, -5.676, -6.02], [-4.013, -5.676, -6.02], [-8.027, -11.351, -6.02], [-4.013, -11.351, -6.02], [-8.027, -7.095, -4.013], [-4.013, -7.095, -4.013], [-4.013, -1.419, -4.013], [-8.027, -1.419, -4.013], [-6.02, -2.838, -4.013], [-2.007, -2.838, -4.013], [-6.02, -8.514, -4.013], [-10.033, -8.514, -4.013], [-6.02, -4.257, -2.007], [-2.007, -4.257, -2.007], [-6.02, -9.932, -2.007], [-10.033, -9.932, -2.007], [-8.027, -11.351, -2.007], [-4.013, -11.351, -2.007], [-4.013, -5.676, -2.007], [-8.027, -5.676, -2.007], [-4.013, -1.419, 0.0], [-8.027, -1.419, 0.0], [-4.013, -7.095, 0.0], [-8.027, -7.095, 0.0], [-6.02, -8.514, 0.0], [-10.033, -8.514, 0.0], [-2.007, -2.838, 0.0], [-6.02, -2.838, 0.0], [-6.02, -9.932, 2.007], [-10.033, -9.932, 2.007], [-2.007, -4.257, 2.007], [-6.02, -4.257, 2.007], [-4.013, -5.676, 2.007], [-8.027, -5.676, 2.007], [-4.013, -11.351, 2.007], [-8.027, -11.351, 2.007], [-4.013, -7.095, 4.013], [-8.027, -7.095, 4.013], [-8.027, -1.419, 4.013], [-4.013, -1.419, 4.013], [-2.007, -2.838, 4.013], [-6.02, -2.838, 4.013], [-10.033, -8.514, 4.013], [-6.02, -8.514, 4.013], [-2.007, -4.257, 6.02], [-6.02, -4.257, 6.02], [-10.033, -9.932, 6.02], [-6.02, -9.932, 6.02], [-4.013, -11.351, 6.02], [-8.027, -11.351, 6.02], [-8.027, -5.676, 6.02], [-4.013, -5.676, 6.02], [-10.073, -8.42, 7.964], [-8.126, -1.603, 8.008], [-5.961, -8.387, 8.039], [-3.965, -6.917, 8.082], [-3.955, -1.482, 7.988], [-6.022, -2.846, 8.061], [-8.04, -7.018, 8.164], [-2.096, -3.125, 8.172], [-3.247, -5.1, 9.67], [-7.956, -11.112, 9.754], [-10.166, -10.039, 9.786], [-8.084, -0.273, 10.038], [-5.807, -9.779, 10.073], [-5.143, -3.591, 10.277], [-8.322, -6.295, 10.659], [-4.277, -1.5, 11.236], [-2.886, -6.132, 11.979], [-6.683, -1.292, 12.056], [-2.606, -2.976, 12.032], [-6.789, -4.66, 12.007], [-6.68, -7.756, 12.008], [-10.706, -9.352, 12.071], [-6.876, -11.145, 12.192], [-5.139, -9.514, 12.462], [-9.106, -7.607, 12.591], [-9.082, -4.706, 12.631], [-5.119, -3.135, 12.718], [-1.024, -1.232, 12.646], [-9.101, -11.039, 12.874], [-5.09, -6.141, 12.849], [-7.449, -2.97, 13.653], [-3.429, -7.842, 13.668], [-7.446, -9.324, 13.682], [-11.438, -10.968, 13.76], [-3.407, -1.46, 13.798], [-3.356, -4.532, 13.785], [-7.392, -6.198, 13.868], [-5.729, -1.363, 14.696], [-5.714, -11.018, 14.677], [-1.666, -2.968, 14.696], [-5.706, -7.853, 14.692], [-9.729, -6.2, 14.698], [-9.729, -9.378, 14.708], [-5.718, -4.548, 14.736], [-8.062, -11.024, 15.585], [-8.053, -1.327, 15.61], [-4.039, -6.227, 15.615], [-8.038, -4.54, 15.716], [-8.031, -7.834, 15.714], [-4.017, -9.411, 15.725], [-4.009, -2.969, 15.749], [-6.344, -9.469, 16.67], [-10.37, -11.079, 16.597], [-2.353, -1.278, 16.561], [-6.349, -2.914, 16.676], [-2.343, -4.617, 16.64], [-6.356, -6.202, 16.607], [-10.358, -7.775, 16.665], [-8.676, -9.447, 17.62], [-4.658, -11.086, 17.613], [-4.67, -1.302, 17.612], [-8.691, -2.916, 17.614], [-4.661, -4.594, 17.631], [-8.677, -6.196, 17.632], [-4.674, -7.795, 17.626], [-11.017, -9.439, 18.548], [-6.984, -11.102, 18.61], [-6.986, -1.318, 18.648], [-2.994, -2.906, 18.548], [-6.999, -4.576, 18.565], [-2.97, -6.213, 18.655], [-6.998, -7.8, 18.608], [-5.322, -9.446, 19.504], [-9.322, -11.029, 19.562], [-1.278, -1.346, 19.635], [-5.308, -2.961, 19.551], [-9.336, -4.531, 19.513], [-5.301, -6.19, 19.609], [-9.314, -7.85, 19.601], [-7.643, -9.457, 20.545], [-11.658, -11.022, 20.543], [-3.614, -1.328, 20.544], [-7.631, -2.982, 20.542], [-3.634, -4.551, 20.538], [-7.637, -6.169, 20.536], [-3.615, -7.856, 20.545], [-9.954, -9.472, 21.604], [-5.946, -11.004, 21.55], [-5.958, -1.304, 21.471], [-1.921, -3.019, 21.568], [-5.947, -4.571, 21.586], [-9.976, -6.134, 21.48], [-5.953, -7.881, 21.488]]}, "structure_relaxed_in_r2scan": {"lattice_angstrom": [[-8.027, 0.0, 0.0], [-4.013, -11.351, 0.0], [1.271, 4.769, 38.219]], "species": ["Ni", "Ni", "Ni", "Ni", "Ni", "Ni", "Ni", "Ta", "Ta", "Ta", "Ta", "Ta", "Ta", "Ta", "Ni", "Ni", "Ni", "Ni", "Ni", "Ni", "Ni", "Ni", "Ni", "Ni", "Ni", "Ni", "Ni", "Ni", "Ge", "Ge", "Ge", "Ge", "Ge", "Ge", "Ge", "Ge", "Ge", "Ge", "Ge", "Ge", "Ge", "Ge", "Ge", "Ge", "Ge", "Ge", "Ge", "Ge", "Ge", "Ge", "Ge", "Ge", "Ge", "Ge", "Ge", "Ge", "Ge", "Ge", "Ge", "Ge", "Ge", "Ge", "Ge", "Ge", "Ge", "Ge", "Ge", "Ge", "Ge", "Ge", "Ge", "Ge", "Ge", "Ge", "Ge", "Ge", "Ge", "Ge", "Ge", "Ge", "Ge", "Ge", "Ge", "Ge", "Ge", "Ge", "Ge", "Ge", "Ge", "Ge", "Ge", "Ge", "Ge", "Ge", "Ge", "Ge", "Ge", "Ge", "Ge", "Ge", "Ge", "Ge", "Ge", "Ge", "Ge", "Ge", "Ge", "Ge", "Ge", "Ge", "Ge", "Ge", "Ge", "Ge", "Ge", "Ge", "Ge", "Ge", "Ge", "Ge", "Ge", "Ge", "Ni", "Ge", "Ge", "Ge", "Ge", "Ge", "Ge", "Ge", "Ni", "Ni", "Ni", "Ni", "Ni", "Ni", "Ni", "Ni", "Ni", "Ni", "Ni", "Ni", "Ni", "Ni", "Ta", "Ta", "Ta", "Ta", "Ta", "Ta", "Ta", "Ni", "Ni", "Ni", "Ni", "Ni", "Ni", "Ni", "Ni", "Ni", "Ni", "Ni", "Ni", "Ni", "Ni", "Ta", "Ta", "Ta", "Ta", "Ta", "Ta", "Ta", "Ni", "Ni", "Ni", "Ni", "Ni", "Ni", "Ni", "Ni", "Ni", "Ni", "Ni", "Ni", "Ni", "Ni", "Ta", "Ta", "Ta", "Ta", "Ta", "Ta", "Ta", "Ni", "Ni", "Ni", "Ni", "Ni", "Ni", "Ni"], "cartesian_positions_angstrom": [[-5.6, -1.193, -15.791], [-9.614, -6.077, -15.794], [-5.598, -10.994, -15.784], [-5.58, -7.681, -15.761], [-5.568, -4.471, -15.677], [-9.577, -9.36, -15.662], [-1.545, -2.859, -15.629], [-7.923, -7.658, -14.789], [-3.928, -6.105, -14.762], [-7.912, -4.512, -14.738], [-7.922, -11.018, -14.776], [-7.938, -1.174, -14.742], [-3.901, -9.345, -14.74], [-3.885, -2.826, -14.712], [-6.239, -9.319, -13.994], [-6.204, -2.728, -13.89], [-10.233, -7.653, -13.842], [-2.186, -4.568, -13.8], [-10.208, -11.024, -13.768], [-6.184, -6.149, -13.75], [-2.179, -1.204, -13.718], [-8.533, -9.284, -12.993], [-8.536, -2.86, -12.883], [-4.526, -4.397, -12.883], [-4.562, -7.955, -12.62], [-4.52, -10.784, -12.68], [-4.498, -1.319, -12.506], [-8.518, -6.105, -12.525], [-6.798, -4.342, -12.249], [-10.703, -9.275, -12.154], [-2.927, -6.19, -12.149], [-6.905, -7.764, -12.126], [-6.912, -10.859, -12.207], [-2.756, -2.939, -12.083], [-6.9, -1.235, -12.07], [-5.545, -9.504, -10.556], [-4.399, -0.413, -10.308], [-8.242, -5.758, -10.125], [-7.889, -0.05, -10.036], [-9.964, -9.937, -9.896], [-6.1, -4.489, -9.903], [-3.897, -5.611, -9.926], [-2.003, -4.043, -9.892], [-6.009, -8.569, -8.14], [-4.048, -1.377, -8.048], [-8.024, -7.092, -8.064], [-6.032, -2.851, -8.053], [-8.038, -1.417, -8.004], [-3.996, -7.138, -8.011], [-9.998, -8.491, -7.958], [-2.042, -2.73, -7.913], [-10.033, -9.932, -6.02], [-6.02, -9.932, -6.02], [-6.02, -4.257, -6.02], [-2.007, -4.257, -6.02], [-8.027, -5.676, -6.02], [-4.013, -5.676, -6.02], [-8.027, -11.351, -6.02], [-4.013, -11.351, -6.02], [-8.027, -7.095, -4.013], [-4.013, -7.095, -4.013], [-4.013, -1.419, -4.013], [-8.027, -1.419, -4.013], [-6.02, -2.838, -4.013], [-2.007, -2.838, -4.013], [-6.02, -8.514, -4.013], [-10.033, -8.514, -4.013], [-6.02, -4.257, -2.007], [-2.007, -4.257, -2.007], [-6.02, -9.932, -2.007], [-10.033, -9.932, -2.007], [-8.027, -11.351, -2.007], [-4.013, -11.351, -2.007], [-4.013, -5.676, -2.007], [-8.027, -5.676, -2.007], [-4.013, -1.419, 0.0], [-8.027, -1.419, 0.0], [-4.013, -7.095, 0.0], [-8.027, -7.095, 0.0], [-6.02, -8.514, 0.0], [-10.033, -8.514, 0.0], [-2.007, -2.838, 0.0], [-6.02, -2.838, 0.0], [-6.02, -9.932, 2.007], [-10.033, -9.932, 2.007], [-2.007, -4.257, 2.007], [-6.02, -4.257, 2.007], [-4.013, -5.676, 2.007], [-8.027, -5.676, 2.007], [-4.013, -11.351, 2.007], [-8.027, -11.351, 2.007], [-4.013, -7.095, 4.013], [-8.027, -7.095, 4.013], [-8.027, -1.419, 4.013], [-4.013, -1.419, 4.013], [-2.007, -2.838, 4.013], [-6.02, -2.838, 4.013], [-10.033, -8.514, 4.013], [-6.02, -8.514, 4.013], [-2.007, -4.257, 6.02], [-6.02, -4.257, 6.02], [-10.033, -9.932, 6.02], [-6.02, -9.932, 6.02], [-4.013, -11.351, 6.02], [-8.027, -11.351, 6.02], [-8.027, -5.676, 6.02], [-4.013, -5.676, 6.02], [-10.054, -8.421, 7.966], [-8.092, -1.644, 7.968], [-5.931, -8.41, 8.076], [-3.948, -6.922, 8.073], [-3.939, -1.489, 7.965], [-5.992, -2.86, 8.044], [-8.02, -7.046, 8.143], [-2.088, -3.131, 8.164], [-3.272, -5.086, 9.645], [-7.839, -11.121, 9.726], [-10.043, -10.012, 9.802], [-7.916, -0.255, 9.916], [-5.679, -9.852, 10.078], [-5.135, -3.57, 10.284], [-8.294, -6.284, 10.646], [-4.283, -1.485, 11.258], [-2.865, -6.125, 11.952], [-6.737, -1.264, 12.032], [-2.624, -2.933, 12.039], [-6.786, -4.663, 12.024], [-6.708, -7.742, 12.032], [-10.751, -9.367, 12.084], [-6.873, -11.142, 12.199], [-5.157, -9.466, 12.495], [-9.106, -7.612, 12.606], [-9.091, -4.687, 12.639], [-5.151, -3.084, 12.72], [-1.042, -1.254, 12.8], [-9.108, -11.049, 12.878], [-5.085, -6.146, 12.826], [-7.454, -2.971, 13.687], [-3.419, -7.811, 13.689], [-7.448, -9.337, 13.722], [-11.428, -10.974, 13.782], [-3.404, -1.447, 13.86], [-3.374, -4.531, 13.758], [-7.382, -6.176, 13.892], [-5.741, -1.36, 14.68], [-5.72, -11.0, 14.687], [-1.681, -2.993, 14.705], [-5.706, -7.83, 14.692], [-9.722, -6.194, 14.687], [-9.73, -9.368, 14.706], [-5.716, -4.542, 14.731], [-8.074, -11.024, 15.603], [-8.07, -1.322, 15.593], [-4.036, -6.207, 15.609], [-8.034, -4.548, 15.722], [-8.037, -7.81, 15.702], [-4.023, -9.392, 15.714], [-4.019, -2.977, 15.754], [-6.368, -9.442, 16.653], [-10.404, -11.071, 16.57], [-2.376, -1.286, 16.557], [-6.376, -2.904, 16.662], [-2.353, -4.614, 16.643], [-6.37, -6.2, 16.615], [-10.377, -7.764, 16.668], [-8.703, -9.44, 17.614], [-4.686, -11.07, 17.607], [-4.693, -1.297, 17.606], [-8.712, -2.918, 17.617], [-4.685, -4.582, 17.63], [-8.696, -6.189, 17.636], [-4.694, -7.792, 17.63], [-11.038, -9.438, 18.538], [-7.01, -11.077, 18.579], [-7.009, -1.298, 18.621], [-3.007, -2.907, 18.554], [-7.015, -4.563, 18.567], [-2.994, -6.198, 18.636], [-7.019, -7.805, 18.604], [-5.342, -9.441, 19.541], [-9.345, -11.027, 19.58], [-1.307, -1.327, 19.625], [-5.332, -2.939, 19.561], [-9.351, -4.537, 19.558], [-5.33, -6.192, 19.612], [-9.346, -7.842, 19.6], [-7.665, -9.446, 20.551], [-11.68, -11.02, 20.548], [-3.634, -1.31, 20.544], [-7.654, -2.956, 20.538], [-3.653, -4.55, 20.54], [-7.661, -6.177, 20.541], [-3.638, -7.836, 20.551], [-9.986, -9.455, 21.612], [-5.974, -11.002, 21.581], [-5.979, -1.292, 21.496], [-1.949, -2.992, 21.567], [-5.972, -4.566, 21.581], [-10.001, -6.141, 21.516], [-5.976, -7.874, 21.512]]}}, {"contact_face": "(001)", "contact_strains_percent": [4.2, -1.8], "area_angstrom2": 91.1, "formula": "Ge105Ni72Ta28", "electron_barrier_eV": 0.58, "hole_barrier_eV": 0.07, "interface_energy_J_per_m2": 1.07, "rough_electron_barriers_at_the_semiconductors_upper_and_lower_faces_from_the_field_in_its_middle_eV": [0.52, 0.65], "k_mesh": [4, 2, 1], "largest_force_eV_per_angstrom": 0.06, "relaxation_settled": true, "thickest_mixed_layer_angstrom": 0.2, "contact_atoms": 100, "contact_atoms_over_3.6_angstrom_from_the_semiconductors": 63, "structure_from_the_learned_potential": {"lattice_angstrom": [[4.013, 5.676, 0.0], [-12.04, 5.676, 0.0], [-7.102, 0.638, 39.777]], "species": ["Ta", "Ta", "Ta", "Ta", "Ta", "Ta", "Ta", "Ta", "Ta", "Ni", "Ni", "Ni", "Ni", "Ni", "Ni", "Ni", "Ni", "Ni", "Ni", "Ni", "Ni", "Ni", "Ni", "Ni", "Ni", "Ni", "Ni", "Ge", "Ge", "Ge", "Ge", "Ge", "Ge", "Ge", "Ge", "Ta", "Ge", "Ge", "Ge", "Ge", "Ge", "Ge", "Ge", "Ge", "Ge", "Ge", "Ge", "Ge", "Ge", "Ge", "Ge", "Ge", "Ge", "Ge", "Ge", "Ge", "Ge", "Ge", "Ge", "Ge", "Ge", "Ge", "Ge", "Ge", "Ge", "Ge", "Ge", "Ge", "Ge", "Ge", "Ge", "Ge", "Ge", "Ge", "Ge", "Ge", "Ge", "Ge", "Ge", "Ge", "Ge", "Ge", "Ge", "Ge", "Ge", "Ge", "Ge", "Ge", "Ge", "Ge", "Ge", "Ge", "Ge", "Ge", "Ge", "Ge", "Ge", "Ge", "Ge", "Ge", "Ge", "Ge", "Ge", "Ge", "Ge", "Ge", "Ge", "Ge", "Ge", "Ge", "Ge", "Ge", "Ge", "Ge", "Ge", "Ge", "Ge", "Ge", "Ge", "Ge", "Ge", "Ge", "Ge", "Ge", "Ge", "Ge", "Ge", "Ge", "Ge", "Ge", "Ge", "Ge", "Ge", "Ni", "Ni", "Ni", "Ni", "Ni", "Ni", "Ni", "Ni", "Ni", "Ni", "Ni", "Ni", "Ni", "Ni", "Ni", "Ni", "Ni", "Ni", "Ta", "Ta", "Ta", "Ta", "Ta", "Ta", "Ta", "Ta", "Ta", "Ni", "Ni", "Ni", "Ni", "Ni", "Ni", "Ni", "Ni", "Ni", "Ni", "Ni", "Ni", "Ni", "Ni", "Ni", "Ni", "Ni", "Ni", "Ta", "Ta", "Ta", "Ta", "Ta", "Ta", "Ta", "Ta", "Ta", "Ni", "Ni", "Ni", "Ni", "Ni", "Ni", "Ni", "Ni", "Ni", "Ni", "Ni", "Ni", "Ni", "Ni", "Ni", "Ni", "Ni", "Ni"], "cartesian_positions_angstrom": [[-8.698, 7.891, -16.109], [-9.36, 4.942, -16.104], [-6.083, 4.068, -16.052], [0.062, 3.079, -16.045], [-2.991, 3.531, -16.015], [-5.686, 7.28, -16.055], [3.726, 5.46, -16.052], [0.653, 6.011, -15.992], [-2.663, 6.81, -15.99], [-10.658, 7.004, -14.821], [-7.409, 5.814, -14.821], [2.126, 3.986, -14.798], [-4.138, 8.831, -14.807], [-4.322, 5.344, -14.741], [-1.631, 1.715, -14.742], [-1.346, 5.045, -14.674], [-6.985, 9.205, -14.736], [-0.681, 7.779, -14.677], [3.805, 5.545, -13.476], [-5.754, 7.198, -13.48], [-8.514, 7.684, -13.481], [-9.558, 5.124, -13.479], [-2.868, 7.044, -13.421], [0.838, 5.779, -13.422], [0.15, 3.12, -13.391], [-6.175, 4.021, -13.395], [-2.988, 3.53, -13.292], [2.295, 3.946, -12.448], [-4.308, 8.863, -12.455], [-1.606, 1.766, -12.405], [-4.364, 5.312, -12.407], [-10.58, 6.99, -12.395], [-7.477, 5.827, -12.402], [-1.147, 4.788, -12.327], [-4.876, 2.332, -12.332], [-7.02, 9.219, -12.161], [-0.123, 5.536, -10.091], [-1.885, 7.251, -10.091], [-1.906, 1.029, -10.071], [-4.105, 6.061, -10.073], [-7.947, 10.823, -10.077], [-6.095, 7.614, -10.077], [-10.165, 6.842, -9.927], [-7.899, 5.929, -9.929], [-2.045, 2.734, -8.152], [-3.97, 4.362, -8.152], [1.936, 2.784, -8.048], [-7.957, 4.312, -8.049], [-5.948, 2.919, -8.03], [-0.072, 4.183, -8.035], [-5.974, 8.615, -7.899], [-8.068, 9.826, -7.897], [-6.02, 7.095, -6.02], [-2.007, 7.095, -6.02], [-10.033, 7.095, -6.02], [-2.007, 1.419, -6.02], [-8.027, 5.676, -6.02], [-4.013, 5.676, -6.02], [0.0, 0.0, -6.02], [0.0, 5.676, -6.02], [-8.027, 4.257, -4.013], [-4.013, 4.257, -4.013], [-8.027, 9.932, -4.013], [0.0, 4.257, -4.013], [-6.02, 8.514, -4.013], [-6.02, 2.838, -4.013], [2.007, 2.838, -4.013], [-2.007, 2.838, -4.013], [-6.02, 7.095, -2.007], [-2.007, 7.095, -2.007], [-10.033, 7.095, -2.007], [-2.007, 1.419, -2.007], [-8.027, 5.676, -2.007], [-4.013, 5.676, -2.007], [0.0, 0.0, -2.007], [0.0, 5.676, -2.007], [-8.027, 4.257, 0.0], [-4.013, 4.257, 0.0], [-8.027, 9.932, 0.0], [0.0, 4.257, 0.0], [-6.02, 8.514, 0.0], [-6.02, 2.838, 0.0], [2.007, 2.838, 0.0], [-2.007, 2.838, 0.0], [-6.02, 7.095, 2.007], [-2.007, 7.095, 2.007], [-10.033, 7.095, 2.007], [-2.007, 1.419, 2.007], [-8.027, 5.676, 2.007], [-4.013, 5.676, 2.007], [0.0, 0.0, 2.007], [0.0, 5.676, 2.007], [-8.027, 4.257, 4.013], [-4.013, 4.257, 4.013], [-8.027, 9.932, 4.013], [0.0, 4.257, 4.013], [-6.02, 8.514, 4.013], [-6.02, 2.838, 4.013], [2.007, 2.838, 4.013], [-2.007, 2.838, 4.013], [-6.02, 7.095, 6.02], [-2.007, 7.095, 6.02], [-10.033, 7.095, 6.02], [-2.007, 1.419, 6.02], [-8.027, 5.676, 6.02], [-4.013, 5.676, 6.02], [0.0, 0.0, 6.02], [0.0, 5.676, 6.02], [2.047, 2.949, 7.94], [-0.054, 4.162, 7.946], [-5.941, 8.566, 8.021], [-4.079, 4.183, 8.023], [-7.936, 9.969, 8.031], [-2.079, 2.775, 8.058], [-7.984, 4.327, 8.102], [-2.046, 8.431, 8.105], [-2.088, 1.148, 9.935], [0.164, 0.209, 9.916], [-8.092, 6.016, 9.958], [-1.984, 6.8, 10.026], [-4.148, 5.53, 10.066], [-5.924, 7.253, 10.096], [-10.05, 7.555, 10.121], [0.002, 5.264, 10.107], [0.956, 3.699, 12.131], [-4.745, 7.955, 12.326], [-5.072, 4.691, 12.313], [-1.879, 4.053, 12.337], [-7.788, 8.559, 12.307], [-8.417, 5.509, 12.34], [-1.783, 7.652, 12.329], [-2.41, 1.201, 12.394], [-11.374, 5.763, 12.362], [-7.117, 3.786, 13.284], [-0.45, 2.132, 13.36], [2.768, 4.737, 13.331], [-0.467, 5.822, 13.373], [-9.815, 7.512, 13.231], [-3.805, 2.885, 13.358], [-3.257, 5.94, 13.396], [-6.42, 6.52, 13.409], [-5.963, 9.725, 13.394], [-4.645, 7.874, 14.695], [0.848, 3.834, 14.634], [-5.112, 4.699, 14.7], [-1.91, 4.061, 14.677], [-7.823, 8.487, 14.664], [-1.808, 7.617, 14.701], [-8.453, 5.662, 14.699], [-2.43, 0.994, 14.698], [-11.348, 5.906, 14.691], [-0.365, 5.602, 15.948], [-9.747, 7.462, 15.924], [-3.364, 6.021, 15.965], [-6.48, 6.673, 15.979], [-7.071, 3.704, 15.987], [-6.059, 9.789, 16.001], [-0.676, 2.247, 15.976], [-3.795, 2.899, 15.978], [2.865, 4.767, 15.954], [-1.96, 4.104, 17.251], [1.588, 6.569, 17.253], [0.886, 3.819, 17.248], [-5.129, 4.704, 17.268], [-1.791, 7.602, 17.253], [-8.5, 5.709, 17.266], [-4.635, 7.864, 17.274], [-11.34, 5.981, 17.257], [-7.818, 8.458, 17.259], [-3.317, 5.99, 18.542], [-3.765, 2.801, 18.532], [-0.454, 5.712, 18.528], [-6.463, 6.592, 18.562], [-7.157, 3.817, 18.558], [-9.839, 7.592, 18.54], [-6.008, 9.764, 18.562], [-0.64, 2.21, 18.538], [2.922, 4.675, 18.541], [-4.723, 7.938, 19.871], [-5.139, 4.774, 19.849], [-1.715, 7.488, 19.829], [-7.824, 8.536, 19.865], [-8.411, 5.582, 19.874], [0.964, 3.684, 19.846], [-11.414, 6.039, 19.857], [-2.039, 4.156, 19.833], [1.553, 6.647, 19.825], [-3.333, 6.031, 21.148], [-3.75, 2.765, 21.121], [-0.453, 5.707, 21.119], [-6.44, 6.558, 21.185], [-7.142, 3.824, 21.159], [-9.818, 7.577, 21.176], [-6.037, 9.802, 21.184], [-0.684, 2.225, 21.144], [2.935, 4.64, 21.155], [-4.685, 7.936, 22.463], [-5.078, 4.675, 22.429], [-1.793, 7.627, 22.407], [-7.779, 8.422, 22.49], [-8.479, 5.699, 22.493], [0.865, 3.789, 22.423], [-11.396, 6.017, 22.461], [-2.009, 4.134, 22.414], [1.597, 6.507, 22.405]]}, "structure_relaxed_in_r2scan": {"lattice_angstrom": [[4.013, 5.676, 0.0], [-12.04, 5.676, 0.0], [-7.112, 0.653, 39.712]], "species": ["Ta", "Ta", "Ta", "Ta", "Ta", "Ta", "Ta", "Ta", "Ta", "Ni", "Ni", "Ni", "Ni", "Ni", "Ni", "Ni", "Ni", "Ni", "Ni", "Ni", "Ni", "Ni", "Ni", "Ni", "Ni", "Ni", "Ni", "Ge", "Ge", "Ge", "Ge", "Ge", "Ge", "Ge", "Ge", "Ta", "Ge", "Ge", "Ge", "Ge", "Ge", "Ge", "Ge", "Ge", "Ge", "Ge", "Ge", "Ge", "Ge", "Ge", "Ge", "Ge", "Ge", "Ge", "Ge", "Ge", "Ge", "Ge", "Ge", "Ge", "Ge", "Ge", "Ge", "Ge", "Ge", "Ge", "Ge", "Ge", "Ge", "Ge", "Ge", "Ge", "Ge", "Ge", "Ge", "Ge", "Ge", "Ge", "Ge", "Ge", "Ge", "Ge", "Ge", "Ge", "Ge", "Ge", "Ge", "Ge", "Ge", "Ge", "Ge", "Ge", "Ge", "Ge", "Ge", "Ge", "Ge", "Ge", "Ge", "Ge", "Ge", "Ge", "Ge", "Ge", "Ge", "Ge", "Ge", "Ge", "Ge", "Ge", "Ge", "Ge", "Ge", "Ge", "Ge", "Ge", "Ge", "Ge", "Ge", "Ge", "Ge", "Ge", "Ge", "Ge", "Ge", "Ge", "Ge", "Ge", "Ge", "Ge", "Ge", "Ge", "Ge", "Ni", "Ni", "Ni", "Ni", "Ni", "Ni", "Ni", "Ni", "Ni", "Ni", "Ni", "Ni", "Ni", "Ni", "Ni", "Ni", "Ni", "Ni", "Ta", "Ta", "Ta", "Ta", "Ta", "Ta", "Ta", "Ta", "Ta", "Ni", "Ni", "Ni", "Ni", "Ni", "Ni", "Ni", "Ni", "Ni", "Ni", "Ni", "Ni", "Ni", "Ni", "Ni", "Ni", "Ni", "Ni", "Ta", "Ta", "Ta", "Ta", "Ta", "Ta", "Ta", "Ta", "Ta", "Ni", "Ni", "Ni", "Ni", "Ni", "Ni", "Ni", "Ni", "Ni", "Ni", "Ni", "Ni", "Ni", "Ni", "Ni", "Ni", "Ni", "Ni"], "cartesian_positions_angstrom": [[-8.72, 7.876, -16.078], [-9.319, 4.892, -16.078], [-6.091, 4.079, -16.013], [0.091, 3.019, -16.018], [-3.002, 3.553, -15.98], [-5.702, 7.316, -16.024], [3.709, 5.478, -16.024], [0.636, 5.997, -15.934], [-2.628, 6.773, -15.94], [-10.638, 6.933, -14.78], [-7.405, 5.847, -14.782], [2.15, 3.966, -14.766], [-4.128, 8.81, -14.768], [-4.299, 5.334, -14.708], [-1.694, 1.762, -14.711], [-1.317, 4.981, -14.608], [-7.024, 9.231, -14.735], [-0.676, 7.796, -14.613], [3.754, 5.561, -13.441], [-5.735, 7.212, -13.444], [-8.5, 7.66, -13.456], [-9.547, 5.118, -13.46], [-2.881, 7.061, -13.389], [0.889, 5.714, -13.384], [0.19, 3.09, -13.391], [-6.19, 4.019, -13.384], [-3.002, 3.543, -13.24], [2.306, 3.9, -12.417], [-4.295, 8.88, -12.42], [-1.61, 1.781, -12.384], [-4.382, 5.315, -12.383], [-10.585, 6.982, -12.357], [-7.462, 5.803, -12.358], [-1.115, 4.712, -12.27], [-4.899, 2.385, -12.271], [-7.015, 9.224, -12.177], [-0.117, 5.546, -10.042], [-1.879, 7.229, -10.041], [-1.878, 0.995, -10.053], [-4.127, 6.099, -10.051], [-7.914, 10.772, -10.072], [-6.119, 7.672, -10.073], [-10.162, 6.826, -9.909], [-7.888, 5.946, -9.908], [-2.05, 2.721, -8.146], [-3.963, 4.372, -8.144], [1.949, 2.771, -8.041], [-7.964, 4.324, -8.041], [-5.95, 2.936, -8.012], [-0.064, 4.16, -8.014], [-5.971, 8.617, -7.877], [-8.069, 9.826, -7.876], [-6.02, 7.095, -6.02], [-2.007, 7.095, -6.02], [-10.033, 7.095, -6.02], [-2.007, 1.419, -6.02], [-8.027, 5.676, -6.02], [-4.013, 5.676, -6.02], [0.0, 0.0, -6.02], [0.0, 5.676, -6.02], [-8.027, 4.257, -4.013], [-4.013, 4.257, -4.013], [-8.027, 9.932, -4.013], [0.0, 4.257, -4.013], [-6.02, 8.514, -4.013], [-6.02, 2.838, -4.013], [2.007, 2.838, -4.013], [-2.007, 2.838, -4.013], [-6.02, 7.095, -2.007], [-2.007, 7.095, -2.007], [-10.033, 7.095, -2.007], [-2.007, 1.419, -2.007], [-8.027, 5.676, -2.007], [-4.013, 5.676, -2.007], [0.0, 0.0, -2.007], [0.0, 5.676, -2.007], [-8.027, 4.257, 0.0], [-4.013, 4.257, 0.0], [-8.027, 9.932, 0.0], [0.0, 4.257, 0.0], [-6.02, 8.514, 0.0], [-6.02, 2.838, 0.0], [2.007, 2.838, 0.0], [-2.007, 2.838, 0.0], [-6.02, 7.095, 2.007], [-2.007, 7.095, 2.007], [-10.033, 7.095, 2.007], [-2.007, 1.419, 2.007], [-8.027, 5.676, 2.007], [-4.013, 5.676, 2.007], [0.0, 0.0, 2.007], [0.0, 5.676, 2.007], [-8.027, 4.257, 4.013], [-4.013, 4.257, 4.013], [-8.027, 9.932, 4.013], [0.0, 4.257, 4.013], [-6.02, 8.514, 4.013], [-6.02, 2.838, 4.013], [2.007, 2.838, 4.013], [-2.007, 2.838, 4.013], [-6.02, 7.095, 6.02], [-2.007, 7.095, 6.02], [-10.033, 7.095, 6.02], [-2.007, 1.419, 6.02], [-8.027, 5.676, 6.02], [-4.013, 5.676, 6.02], [0.0, 0.0, 6.02], [0.0, 5.676, 6.02], [2.054, 2.964, 7.89], [-0.055, 4.162, 7.917], [-5.935, 8.577, 8.015], [-4.064, 4.174, 8.013], [-7.936, 9.979, 8.025], [-2.065, 2.766, 8.052], [-7.976, 4.344, 8.102], [-2.038, 8.419, 8.103], [-2.08, 1.145, 9.933], [0.174, 0.222, 9.906], [-8.076, 6.052, 9.975], [-1.975, 6.791, 10.043], [-4.12, 5.514, 10.051], [-5.878, 7.22, 10.054], [-10.066, 7.571, 10.032], [0.033, 5.262, 10.061], [0.992, 3.643, 11.963], [-4.882, 8.051, 12.298], [-5.012, 4.584, 12.279], [-1.831, 4.027, 12.385], [-7.808, 8.614, 12.314], [-8.47, 5.571, 12.354], [-1.776, 7.72, 12.321], [-2.364, 1.131, 12.401], [-11.414, 5.767, 12.359], [-7.148, 3.805, 13.282], [-0.427, 2.186, 13.326], [2.752, 4.637, 13.298], [-0.5, 5.867, 13.375], [-9.825, 7.515, 13.303], [-3.757, 2.811, 13.378], [-3.248, 5.961, 13.367], [-6.385, 6.414, 13.36], [-5.992, 9.812, 13.425], [-4.752, 7.931, 14.663], [0.825, 3.869, 14.581], [-5.088, 4.661, 14.666], [-1.957, 4.126, 14.7], [-7.797, 8.47, 14.668], [-1.802, 7.608, 14.68], [-8.433, 5.666, 14.702], [-2.409, 0.958, 14.696], [-11.438, 5.943, 14.689], [-0.348, 5.591, 15.948], [-9.743, 7.428, 15.932], [-3.404, 6.071, 15.93], [-6.498, 6.659, 15.956], [-7.068, 3.669, 15.969], [-6.087, 9.848, 16.013], [-0.707, 2.306, 15.954], [-3.814, 2.896, 15.978], [2.846, 4.742, 15.942], [-2.061, 4.2, 17.238], [1.621, 6.566, 17.24], [0.937, 3.736, 17.229], [-5.137, 4.711, 17.238], [-1.763, 7.534, 17.232], [-8.452, 5.647, 17.258], [-4.734, 7.939, 17.248], [-11.46, 6.082, 17.247], [-7.799, 8.452, 17.249], [-3.415, 6.08, 18.515], [-3.778, 2.8, 18.513], [-0.391, 5.632, 18.509], [-6.47, 6.59, 18.545], [-7.112, 3.736, 18.532], [-9.781, 7.514, 18.526], [-6.094, 9.863, 18.556], [-0.732, 2.31, 18.523], [2.926, 4.664, 18.53], [-4.765, 7.984, 19.846], [-5.167, 4.772, 19.826], [-1.694, 7.435, 19.806], [-7.84, 8.536, 19.852], [-8.388, 5.541, 19.86], [0.991, 3.644, 19.828], [-11.452, 6.099, 19.838], [-2.082, 4.212, 19.808], [1.537, 6.653, 19.803], [-3.426, 6.109, 21.115], [-3.764, 2.781, 21.095], [-0.395, 5.62, 21.097], [-6.448, 6.57, 21.164], [-7.1, 3.735, 21.138], [-9.759, 7.49, 21.156], [-6.118, 9.889, 21.168], [-0.766, 2.322, 21.118], [2.939, 4.659, 21.14], [-4.767, 7.979, 22.441], [-5.094, 4.702, 22.404], [-1.748, 7.534, 22.377], [-7.782, 8.44, 22.478], [-8.423, 5.627, 22.482], [0.939, 3.692, 22.404], [-11.478, 6.125, 22.442], [-2.103, 4.217, 22.378], [1.604, 6.534, 22.376]]}}], "notes_on_the_results": {"notes": ["at hole barriers under 0.02 eV the Fermi level is inside r²SCAN's own valence band, whose holes may hold the barrier up", "in 1 of its 4 cells the two crystals have mixed, so the interface isn't abrupt: the barrier there is that of the mixed layer found, and not of the contact's own crystal and face, and the interface energy includes the heat of that reaction, as far as this thin cell and short search let it go", "the search could add or remove atoms at the chemical potentials given, as if from a reservoir, and the interface energy includes what that gained; had the two crystals been their only source, with pure elements left over, the same cells would give 1.31 J/m², or less if those elements reacted in turn"]}, "run_times": ["structure search with the learned potential PET-MAD, 6 runs (190 to 265 atoms): 754 to 1,215 s each on 16 vCPUs (AMD EPYC, Intel Xeon).", "r²SCAN relaxation in our DFT code, 4 runs (200 to 265 atoms): 293 to 1,339 s each on 60 vCPUs (AMD EPYC, Intel Xeon).", "r²SCAN single point in our DFT code (205 atoms): 2,529 s on 60 vCPUs (Intel Xeon).", "r²SCAN single point in our DFT code, 3 runs (200 to 265 atoms): 189 to 550 s each on 60 vCPUs (AMD EPYC, Intel Xeon)."]}